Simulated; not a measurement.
{"material": "amorphous Sc₀.₈Si₀.₂O₁.₆ on Ge", "family": "amorphous insulators on silicon, germanium and other cubic channels", "design": {"channel": "Ge", "host": "Sc", "guest": "Si", "share": 0.2, "nitrogen": 0}, "what": "one periodic stack of amorphous Sc₀.₈Si₀.₂O₁.₆ and Ge(001), with two interfaces", "formula": "Sc40Ge88O96Si10", "method": "A stack is periodic, with two abrupt interfaces on Ge(001), and has no native oxide, interlayer, hydrogen or fixed charge. The insulator has just enough extra anions to take the electrons of the faces' cut bonds. The insulator was melted and quenched between the faces by the learned potential PET-MAD, with every mass set to 25 u, under restraints that keep the channel whole, its back bonds free of anions, the anions apart and the film unpolarised. Then r²SCAN relaxed it for up to about eight steps at one k-point, with the channel's inner planes held, and lined up the two sides by the potentials at their atoms. The insulator's edges are medians over 6 cells of the glass alone, which PET-MAD quenched and r²SCAN relaxed. They are from PBE0 with 1/ε∞ of exact exchange, in one snapshot of PET-MAD's zero-point and 300 K vibrations. The channel's edges are HSE06's at r²SCAN's lattice, with the valence edge raised as spin–orbit coupling raises r²SCAN's. The code is our DFT code, but for the channel's lattice and spin–orbit shift and the glass's ε∞, which are VASP's.", "check_against_measurements": {"summary": "This method failed its check, against internal photoemission from one group on 12 channels and photoemission from seven groups on silicon. Between channels, a change in the insulator's conduction edge over the channel's valence edge was 0.68 eV off (root mean square), where 0.5 was allowed and predicting no change gives 0.70. A change of insulator was 0.69 eV off for electrons, against 0.64, and 0.87 for holes, against 0.92. Without silica, both were about twice as far off as predicting no change. Against internal photoemission, the conduction edges of insulators other than silica lay 0.5 eV too low on silicon, on average, and 0.5 eV too high on germanium. Barriers for holes were 0.7 eV too high on average, and Al₂O₃'s and HfO₂'s on silicon 0.9 to 2.3 eV too high. Nine of the alloy channels weren't compared, SiGe among them. The channel's gap, which the barrier for electrons subtracts, is unchecked, as are the density, the permittivity and the bonds.", "properties": {}}, "caveats": ["The potential feels no long-range field, and it sets where the ions near the interface end up, and so the interface's dipole. Melting eight pairs again in r²SCAN moved their mean barriers by up to 0.7 eV, and the standard errors leave that out.", "A stack has a gap if r²SCAN gives it over 0.3 eV at its one k-point. The others are averaged in, and the mean is unsound if they are the majority.", "By our own rule, a cell is partly crystallised if its cations' strongest Bragg peak is over half a perfect crystal's. Glassy ones have 0.15 to 0.4 of it, and some lie between.", "The hybrid's gaps of these glasses can miss those of real films by about 2 eV either way. Silica's is 9.9 eV against a measured 8.9 (Afanas'ev and Stesmans, 2000)."], "this_stack": {"electron_barrier_ev": 3.571, "hole_barrier_ev": 2.297, "r2scan_gap_at_one_k_point_ev": 0.17}, "mean_of_all_stacks": {"electron_barrier_ev": 3.012, "hole_barrier_ev": 2.857, "percent_with_a_gap": 80.0}, "partly_crystallised": false, "strongest_bragg_peak_of_the_cations": 0.17, "mean_atom_of_the_channel_faces": {"bonds_to_insulator_anions": 1.875, "bonds_to_insulator_cations": 0.0, "bonds_along_the_face": 0.125, "share_with_under_four_bonds": 0.0}, "largest_force_left_ev_angstrom": 0.088, "quench_ps": 14.1, "structure_from_learned_potential": {"lattice_angstrom": [[11.361, 0.0, 0.0], [0.0, 11.361, 0.0], [0.0, 0.0, 31.367]], "sites_fractional": [["Ge", 0.9936, 0.9713, 0.4492], ["Ge", 0.2873, 0.2668, 0.4622], ["Ge", 0.03, 0.5148, 0.4564], ["Ge", 0.2234, 0.7304, 0.4537], ["Ge", 0.5142, 0.0131, 0.4529], ["Ge", 0.7269, 0.2306, 0.4463], ["Ge", 0.4884, 0.4814, 0.4562], ["Ge", 0.7802, 0.7714, 0.4654], ["Ge", 0.1408, 0.3737, 0.4125], ["Ge", 0.3775, 0.1286, 0.4089], ["Ge", 0.1232, 0.8614, 0.4031], ["Ge", 0.3724, 0.6198, 0.4114], ["Ge", 0.617, 0.3759, 0.4056], ["Ge", 0.8814, 0.1217, 0.4079], ["Ge", 0.6328, 0.8671, 0.4132], ["Ge", 0.8785, 0.6253, 0.4141], ["Ge", 0.0069, 0.2532, 0.3652], ["Ge", 0.2508, 0.0002, 0.3639], ["Ge", 0.9923, 0.7423, 0.3615], ["Ge", 0.2526, 0.4994, 0.3634], ["Ge", 0.4973, 0.2488, 0.3611], ["Ge", 0.7504, 0.9971, 0.364], ["Ge", 0.5006, 0.7477, 0.3663], ["Ge", 0.7521, 0.503, 0.3653], ["Ge", 0.125, 0.125, 0.3169], ["Ge", 0.375, 0.375, 0.3169], ["Ge", 0.125, 0.625, 0.3169], ["Ge", 0.375, 0.875, 0.3169], ["Ge", 0.625, 0.125, 0.3169], ["Ge", 0.875, 0.375, 0.3169], ["Ge", 0.625, 0.625, 0.3169], ["Ge", 0.875, 0.875, 0.3169], ["Ge", 0.0, 0.0, 0.2716], ["Ge", 0.25, 0.25, 0.2716], ["Ge", 0.0, 0.5, 0.2716], ["Ge", 0.25, 0.75, 0.2716], ["Ge", 0.5, 0.0, 0.2716], ["Ge", 0.75, 0.25, 0.2716], ["Ge", 0.5, 0.5, 0.2716], ["Ge", 0.75, 0.75, 0.2716], ["Ge", 0.125, 0.375, 0.2264], ["Ge", 0.375, 0.125, 0.2264], ["Ge", 0.125, 0.875, 0.2264], ["Ge", 0.375, 0.625, 0.2264], ["Ge", 0.625, 0.375, 0.2264], ["Ge", 0.875, 0.125, 0.2264], ["Ge", 0.625, 0.875, 0.2264], ["Ge", 0.875, 0.625, 0.2264], ["Ge", 0.0, 0.25, 0.1811], ["Ge", 0.25, 0.0, 0.1811], ["Ge", 0.0, 0.75, 0.1811], ["Ge", 0.25, 0.5, 0.1811], ["Ge", 0.5, 0.25, 0.1811], ["Ge", 0.75, 0.0, 0.1811], ["Ge", 0.5, 0.75, 0.1811], ["Ge", 0.75, 0.5, 0.1811], ["Ge", 0.125, 0.125, 0.1358], ["Ge", 0.375, 0.375, 0.1358], ["Ge", 0.125, 0.625, 0.1358], ["Ge", 0.375, 0.875, 0.1358], ["Ge", 0.625, 0.125, 0.1358], ["Ge", 0.875, 0.375, 0.1358], ["Ge", 0.625, 0.625, 0.1358], ["Ge", 0.875, 0.875, 0.1358], ["Ge", 0.998, 0.0036, 0.09], ["Ge", 0.2519, 0.2519, 0.0871], ["Ge", 0.0031, 0.5046, 0.0888], ["Ge", 0.2535, 0.7491, 0.0896], ["Ge", 0.4986, 0.002, 0.0905], ["Ge", 0.7482, 0.2536, 0.0909], ["Ge", 0.5025, 0.4988, 0.0878], ["Ge", 0.7576, 0.7456, 0.0901], ["Ge", 0.126, 0.3815, 0.0412], ["Ge", 0.3848, 0.1278, 0.0412], ["Ge", 0.1239, 0.8748, 0.0468], ["Ge", 0.3845, 0.6307, 0.043], ["Ge", 0.634, 0.3782, 0.0409], ["Ge", 0.8844, 0.1452, 0.0459], ["Ge", 0.6376, 0.8815, 0.0513], ["Ge", 0.8883, 0.6362, 0.0399], ["Ge", 0.9447, 0.3213, 0.0004], ["Ge", 0.2206, 0.026, 0.0054], ["Ge", 0.0427, 0.7401, 0.9906], ["Ge", 0.2498, 0.5181, 0.9966], ["Ge", 0.5502, 0.2143, 0.9956], ["Ge", 0.7596, 0.0087, 0.0071], ["Ge", 0.5181, 0.7679, 0.0027], ["Ge", 0.787, 0.4858, 0.9971], ["O", 0.3127, 0.4477, 0.706], ["Sc", 0.6747, 0.3242, 0.6159], ["O", 0.2792, 0.8228, 0.4939], ["Sc", 0.253, 0.7673, 0.7599], ["O", 0.0859, 0.3665, 0.7596], ["O", 0.7781, 0.7546, 0.9034], ["Sc", 0.6932, 0.7682, 0.8408], ["Sc", 0.9021, 0.8785, 0.6585], ["O", 0.5476, 0.7084, 0.8023], ["O", 0.1474, 0.0216, 0.5728], ["O", 0.4104, 0.2671, 0.8767], ["O", 0.8133, 0.5158, 0.7304], ["O", 0.7101, 0.8263, 0.6527], ["O", 0.448, 0.9835, 0.5023], ["O", 0.9045, 0.6976, 0.7646], ["O", 0.9439, 0.4964, 0.8033], ["O", 0.0321, 0.2763, 0.5785], ["O", 0.13, 0.7426, 0.5932], ["O", 0.4123, 0.0261, 0.9112], ["Sc", 0.9657, 0.6803, 0.6008], ["O", 0.4296, 0.0595, 0.8135], ["O", 0.1501, 0.4238, 0.8358], ["O", 0.082, 0.8302, 0.7414], ["O", 0.0609, 0.9333, 0.6566], ["Si", 0.5496, 0.2642, 0.8922], ["O", 0.3835, 0.804, 0.6431], ["O", 0.9662, 0.2916, 0.947], ["O", 0.8958, 0.8656, 0.5907], ["O", 0.1402, 0.6213, 0.9814], ["O", 0.6344, 0.1107, 0.4701], ["Sc", 0.333, 0.11, 0.8638], ["O", 0.1021, 0.5048, 0.6815], ["Sc", 0.2558, 0.0035, 0.5203], ["Sc", 0.3271, 0.1146, 0.7658], ["O", 0.6439, 0.3569, 0.8091], ["O", 0.2102, 0.263, 0.6438], ["Si", 0.2385, 0.5517, 0.6819], ["O", 0.4223, 0.1719, 0.7172], ["O", 0.9274, 0.7029, 0.665], ["O", 0.562, 0.5732, 0.6632], ["O", 0.7772, 0.6451, 0.598], ["O", 0.2762, 0.7676, 0.823], ["O", 0.9973, 0.859, 0.8467], ["Sc", 0.1688, 0.8222, 0.8682], ["O", 0.559, 0.8716, 0.8575], ["O", 0.3281, 0.8012, 0.9047], ["O", 0.7584, 0.5421, 0.9447], ["Sc", 0.1392, 0.9875, 0.7106], ["Sc", 0.2091, 0.5659, 0.5786], ["O", 0.1924, 0.9909, 0.8589], ["Sc", 0.1407, 0.3262, 0.6976], ["O", 0.5635, 0.728, 0.573], ["O", 0.1794, 0.2341, 0.8891], ["O", 0.2914, 0.9453, 0.7436], ["O", 0.15, 0.158, 0.7292], ["Sc", 0.7042, 0.1248, 0.5337], ["O", 0.6385, 0.1333, 0.7717], ["Sc", 0.218, 0.8889, 0.6165], ["O", 0.5028, 0.053, 0.6484], ["Sc", 0.0386, 0.665, 0.7189], ["Sc", 0.7195, 0.8199, 0.5816], ["O", 0.9756, 0.432, 0.4976], ["O", 0.6217, 0.1581, 0.8715], ["Sc", 0.4427, 0.3385, 0.5788], ["O", 0.6496, 0.9735, 0.5622], ["O", 0.2772, 0.3966, 0.5678], ["Sc", 0.4942, 0.4354, 0.6989], ["Si", 0.1507, 0.2801, 0.8409], ["O", 0.1285, 0.6243, 0.4802], ["Sc", 0.4487, 0.6576, 0.6203], ["O", 0.529, 0.2668, 0.9448], ["O", 0.2491, 0.2135, 0.812], ["O", 0.817, 0.3483, 0.5786], ["O", 0.2461, 0.1856, 0.5079], ["O", 0.7412, 0.5984, 0.812], ["Sc", 0.7395, 0.6114, 0.6646], ["O", 0.5741, 0.4566, 0.58], ["Sc", 0.5968, 0.1373, 0.7009], ["Sc", 0.9862, 0.9823, 0.5509], ["O", 0.2199, 0.6822, 0.7017], ["O", 0.3204, 0.4729, 0.951], ["O", 0.988, 0.0336, 0.778], ["Sc", 0.4337, 0.7367, 0.8543], ["Si", 0.0831, 0.4775, 0.7926], ["O", 0.763, 0.9091, 0.8134], ["Sc", 0.8085, 0.3438, 0.7016], ["O", 0.2753, 0.0071, 0.6643], ["O", 0.5908, 0.2072, 0.5712], ["Si", 0.8435, 0.5719, 0.7775], ["O", 0.747, 0.7313, 0.5178], ["Sc", 0.9019, 0.8834, 0.9137], ["O", 0.8236, 0.2646, 0.7612], ["Sc", 0.4949, 0.046, 0.5861], ["Si", 0.6899, 0.8574, 0.704], ["Sc", 0.9112, 0.8729, 0.7793], ["O", 0.0337, 0.7905, 0.9378], ["O", 0.0829, 0.9965, 0.4944], ["O", 0.7587, 0.2802, 0.4975], ["O", 0.5707, 0.4063, 0.8857], ["Si", 0.6883, 0.6571, 0.9244], ["O", 0.4103, 0.5557, 0.8503], ["Si", 0.5356, 0.6808, 0.7515], ["Sc", 0.9152, 0.2965, 0.5316], ["O", 0.6539, 0.1035, 0.9834], ["Sc", 0.0309, 0.0365, 0.8424], ["O", 0.6568, 0.7283, 0.7251], ["O", 0.6102, 0.7022, 0.965], ["O", 0.6249, 0.3204, 0.726], ["O", 0.7848, 0.4468, 0.6502], ["Sc", 0.3888, 0.4393, 0.894], ["O", 0.8356, 0.9261, 0.9703], ["O", 0.3552, 0.9222, 0.5703], ["O", 0.4016, 0.366, 0.482], ["O", 0.9674, 0.047, 0.9021], ["O", 0.6032, 0.638, 0.8835], ["O", 0.7244, 0.2107, 0.6632], ["O", 0.4859, 0.3208, 0.6442], ["Sc", 0.6543, 0.5825, 0.5492], ["O", 0.3528, 0.6549, 0.561], ["O", 0.0327, 0.5237, 0.5927], ["O", 0.2979, 0.5628, 0.6349], ["O", 0.3658, 0.17, 0.5878], ["O", 0.5267, 0.5392, 0.7515], ["Sc", 0.0685, 0.1623, 0.9321], ["O", 0.8876, 0.8848, 0.479], ["O", 0.97, 0.302, 0.681], ["O", 0.2312, 0.9591, 0.9543], ["Sc", 0.6014, 0.0289, 0.8281], ["Sc", 0.1984, 0.2393, 0.5788], ["O", 0.5883, 0.9507, 0.7139], ["O", 0.426, 0.7566, 0.7335], ["Sc", 0.9933, 0.207, 0.7652], ["Sc", 0.3583, 0.1736, 0.6557], ["O", 0.879, 0.111, 0.5396], ["Sc", 0.4147, 0.9134, 0.6905], ["O", 0.1201, 0.1373, 0.9929], ["O", 0.5672, 0.5625, 0.4932], ["Sc", 0.9539, 0.3851, 0.6205], ["Si", 0.68, 0.2699, 0.7724], ["O", 0.8211, 0.9034, 0.7176], ["O", 0.4333, 0.8756, 0.9769], ["Sc", 0.4215, 0.7929, 0.5351], ["Sc", 0.5847, 0.5111, 0.8292], ["O", 0.1354, 0.5969, 0.7727], ["Si", 0.3591, 0.9146, 0.9345], ["O", 0.0236, 0.221, 0.8286]]}, "structure_after_r2scan": {"lattice_angstrom": [[11.361, 0.0, 0.0], [0.0, 11.361, 0.0], [0.0, 0.0, 31.367]], "sites_fractional": [["Ge", 0.9849, 0.9677, 0.4519], ["Ge", 0.2813, 0.2627, 0.4605], ["Ge", 0.0238, 0.5099, 0.4556], ["Ge", 0.2168, 0.7281, 0.4534], ["Ge", 0.5062, 0.0112, 0.4522], ["Ge", 0.7196, 0.2264, 0.4467], ["Ge", 0.4825, 0.4793, 0.4559], ["Ge", 0.7681, 0.7647, 0.4643], ["Ge", 0.1359, 0.3708, 0.4111], ["Ge", 0.3734, 0.1272, 0.4071], ["Ge", 0.1178, 0.8635, 0.4041], ["Ge", 0.3684, 0.6188, 0.411], ["Ge", 0.6144, 0.3744, 0.4058], ["Ge", 0.8777, 0.1202, 0.4093], ["Ge", 0.6249, 0.8646, 0.4122], ["Ge", 0.8731, 0.6222, 0.4133], ["Ge", 0.003, 0.25, 0.3651], ["Ge", 0.2472, 0.9977, 0.3635], ["Ge", 0.9901, 0.7412, 0.3621], ["Ge", 0.2498, 0.4974, 0.3633], ["Ge", 0.4959, 0.2479, 0.361], ["Ge", 0.7481, 0.9944, 0.3648], ["Ge", 0.497, 0.7454, 0.3654], ["Ge", 0.7497, 0.5002, 0.3647], ["Ge", 0.125, 0.125, 0.3169], ["Ge", 0.375, 0.375, 0.3169], ["Ge", 0.125, 0.625, 0.3169], ["Ge", 0.375, 0.875, 0.3169], ["Ge", 0.625, 0.125, 0.3169], ["Ge", 0.875, 0.375, 0.3169], ["Ge", 0.625, 0.625, 0.3169], ["Ge", 0.875, 0.875, 0.3169], ["Ge", 0.0, 0.0, 0.2716], ["Ge", 0.25, 0.25, 0.2716], ["Ge", 0.0, 0.5, 0.2716], ["Ge", 0.25, 0.75, 0.2716], ["Ge", 0.5, 0.0, 0.2716], ["Ge", 0.75, 0.25, 0.2716], ["Ge", 0.5, 0.5, 0.2716], ["Ge", 0.75, 0.75, 0.2716], ["Ge", 0.125, 0.375, 0.2264], ["Ge", 0.375, 0.125, 0.2264], ["Ge", 0.125, 0.875, 0.2264], ["Ge", 0.375, 0.625, 0.2264], ["Ge", 0.625, 0.375, 0.2264], ["Ge", 0.875, 0.125, 0.2264], ["Ge", 0.625, 0.875, 0.2264], ["Ge", 0.875, 0.625, 0.2264], ["Ge", 0.0, 0.25, 0.1811], ["Ge", 0.25, 0.0, 0.1811], ["Ge", 0.0, 0.75, 0.1811], ["Ge", 0.25, 0.5, 0.1811], ["Ge", 0.5, 0.25, 0.1811], ["Ge", 0.75, 0.0, 0.1811], ["Ge", 0.5, 0.75, 0.1811], ["Ge", 0.75, 0.5, 0.1811], ["Ge", 0.125, 0.125, 0.1358], ["Ge", 0.375, 0.375, 0.1358], ["Ge", 0.125, 0.625, 0.1358], ["Ge", 0.375, 0.875, 0.1358], ["Ge", 0.625, 0.125, 0.1358], ["Ge", 0.875, 0.375, 0.1358], ["Ge", 0.625, 0.625, 0.1358], ["Ge", 0.875, 0.875, 0.1358], ["Ge", 0.9968, 0.0037, 0.0903], ["Ge", 0.2499, 0.2528, 0.0875], ["Ge", 0.0007, 0.5065, 0.0892], ["Ge", 0.2524, 0.7488, 0.0904], ["Ge", 0.4965, 0.0032, 0.0913], ["Ge", 0.7474, 0.2534, 0.0912], ["Ge", 0.5012, 0.4988, 0.0883], ["Ge", 0.7549, 0.7474, 0.0904], ["Ge", 0.1212, 0.3805, 0.0419], ["Ge", 0.3834, 0.1287, 0.0413], ["Ge", 0.1227, 0.8731, 0.0469], ["Ge", 0.3808, 0.6297, 0.0433], ["Ge", 0.6314, 0.377, 0.0407], ["Ge", 0.8826, 0.1436, 0.0455], ["Ge", 0.6326, 0.8819, 0.0509], ["Ge", 0.8839, 0.6367, 0.0394], ["Ge", 0.9416, 0.3199, 0.0007], ["Ge", 0.2182, 0.0273, 0.0075], ["Ge", 0.0397, 0.7395, 0.9911], ["Ge", 0.2429, 0.5179, 0.9985], ["Ge", 0.5473, 0.2129, 0.996], ["Ge", 0.7547, 0.0092, 0.0075], ["Ge", 0.5087, 0.7702, 0.0034], ["Ge", 0.7838, 0.4839, 0.9977], ["O", 0.2978, 0.4437, 0.706], ["Sc", 0.66, 0.3246, 0.6165], ["O", 0.271, 0.8183, 0.4941], ["Sc", 0.2368, 0.7639, 0.7614], ["O", 0.0706, 0.3621, 0.7599], ["O", 0.7672, 0.7519, 0.9041], ["Sc", 0.6778, 0.7646, 0.842], ["Sc", 0.8909, 0.874, 0.6608], ["O", 0.5309, 0.7037, 0.8039], ["O", 0.1425, 0.0287, 0.5746], ["O", 0.4004, 0.2643, 0.8769], ["O", 0.7967, 0.5154, 0.7298], ["O", 0.6968, 0.8222, 0.6542], ["O", 0.4361, 0.9805, 0.5001], ["O", 0.8912, 0.6939, 0.7647], ["O", 0.9272, 0.4916, 0.8024], ["O", 0.0168, 0.273, 0.5793], ["O", 0.117, 0.7448, 0.5928], ["O", 0.4053, 0.0243, 0.9108], ["Sc", 0.9543, 0.6808, 0.6012], ["O", 0.415, 0.0571, 0.814], ["O", 0.1322, 0.4196, 0.8365], ["O", 0.0665, 0.8267, 0.741], ["O", 0.0478, 0.933, 0.6557], ["Si", 0.5395, 0.26, 0.8926], ["O", 0.3713, 0.8011, 0.6433], ["O", 0.9641, 0.2805, 0.9484], ["O", 0.8812, 0.8659, 0.5926], ["O", 0.1357, 0.6209, 0.9811], ["O", 0.6266, 0.1067, 0.469], ["Sc", 0.3198, 0.1083, 0.8648], ["O", 0.0878, 0.5016, 0.6809], ["Sc", 0.2457, 0.9996, 0.521], ["Sc", 0.3117, 0.1119, 0.7669], ["O", 0.6295, 0.3545, 0.8091], ["O", 0.1968, 0.2581, 0.6445], ["Si", 0.2241, 0.5482, 0.6824], ["O", 0.4076, 0.1699, 0.7182], ["O", 0.9149, 0.6988, 0.6655], ["O", 0.5497, 0.569, 0.6637], ["O", 0.7653, 0.6442, 0.5978], ["O", 0.2598, 0.7645, 0.8247], ["O", 0.9832, 0.857, 0.8479], ["Sc", 0.1543, 0.8206, 0.8707], ["O", 0.5439, 0.868, 0.8579], ["O", 0.3137, 0.8027, 0.9064], ["O", 0.7486, 0.5413, 0.9461], ["Sc", 0.1258, 0.9842, 0.7111], ["Sc", 0.1967, 0.5607, 0.5791], ["O", 0.1785, 0.9893, 0.8605], ["Sc", 0.1245, 0.3225, 0.6983], ["O", 0.5519, 0.7235, 0.5735], ["O", 0.1682, 0.2301, 0.8903], ["O", 0.2762, 0.9419, 0.7444], ["O", 0.1339, 0.1547, 0.7294], ["Sc", 0.6911, 0.1204, 0.5344], ["O", 0.624, 0.1303, 0.772], ["Sc", 0.2103, 0.8862, 0.6175], ["O", 0.4897, 0.0519, 0.6497], ["Sc", 0.0245, 0.6602, 0.7195], ["Sc", 0.7054, 0.818, 0.5847], ["O", 0.9687, 0.4253, 0.496], ["O", 0.6114, 0.1552, 0.8713], ["Sc", 0.4278, 0.3364, 0.5808], ["O", 0.6346, 0.9701, 0.5623], ["O", 0.2625, 0.3923, 0.5677], ["Sc", 0.48, 0.4318, 0.7005], ["Si", 0.1358, 0.2767, 0.8426], ["O", 0.1213, 0.6206, 0.4778], ["Sc", 0.4368, 0.6524, 0.6211], ["O", 0.518, 0.263, 0.9453], ["O", 0.233, 0.2108, 0.8129], ["O", 0.802, 0.3512, 0.5779], ["O", 0.2362, 0.1785, 0.5043], ["O", 0.7256, 0.5965, 0.8115], ["Sc", 0.727, 0.6073, 0.667], ["O", 0.5588, 0.4561, 0.5804], ["Sc", 0.5824, 0.1348, 0.7022], ["Sc", 0.9777, 0.9888, 0.5579], ["O", 0.2058, 0.6786, 0.7024], ["O", 0.3119, 0.4685, 0.9532], ["O", 0.9752, 0.0292, 0.7795], ["Sc", 0.4177, 0.7339, 0.8558], ["Si", 0.0671, 0.4726, 0.7931], ["O", 0.7476, 0.904, 0.8135], ["Sc", 0.7948, 0.3404, 0.702], ["O", 0.2632, 0.0023, 0.6653], ["O", 0.5784, 0.2051, 0.5715], ["Si", 0.8278, 0.5696, 0.7774], ["O", 0.7362, 0.725, 0.5164], ["Sc", 0.8922, 0.8791, 0.915], ["O", 0.8098, 0.2611, 0.7613], ["Sc", 0.483, 0.0457, 0.5878], ["Si", 0.6762, 0.854, 0.7056], ["Sc", 0.8985, 0.8689, 0.7811], ["O", 0.0296, 0.7904, 0.938], ["O", 0.067, 0.9843, 0.4991], ["O", 0.7464, 0.2775, 0.4977], ["O", 0.5618, 0.4023, 0.8867], ["Si", 0.6777, 0.6552, 0.9257], ["O", 0.3982, 0.5519, 0.8527], ["Si", 0.5204, 0.6778, 0.7532], ["Sc", 0.9018, 0.2942, 0.5324], ["O", 0.6483, 0.101, 0.9827], ["Sc", 0.0167, 0.0342, 0.8443], ["O", 0.642, 0.7253, 0.7267], ["O", 0.5989, 0.7039, 0.9653], ["O", 0.6114, 0.317, 0.7265], ["O", 0.7713, 0.4446, 0.6502], ["Sc", 0.3818, 0.4356, 0.8966], ["O", 0.8281, 0.9207, 0.9717], ["O", 0.3453, 0.9205, 0.5699], ["O", 0.3923, 0.3638, 0.4793], ["O", 0.9588, 0.0423, 0.9045], ["O", 0.5925, 0.6342, 0.8848], ["O", 0.7078, 0.211, 0.6636], ["O", 0.472, 0.3184, 0.6448], ["Sc", 0.6466, 0.5788, 0.5507], ["O", 0.3397, 0.6518, 0.5615], ["O", 0.0195, 0.5238, 0.5918], ["O", 0.2844, 0.5601, 0.6354], ["O", 0.3531, 0.1676, 0.5882], ["O", 0.5116, 0.5366, 0.7518], ["Sc", 0.0673, 0.1503, 0.9352], ["O", 0.871, 0.8804, 0.4745], ["O", 0.9553, 0.3007, 0.6796], ["O", 0.2218, 0.9707, 0.9543], ["Sc", 0.5866, 0.0244, 0.8286], ["Sc", 0.1836, 0.2333, 0.5812], ["O", 0.574, 0.947, 0.7148], ["O", 0.4113, 0.7537, 0.7348], ["Sc", 0.9798, 0.202, 0.7669], ["Sc", 0.3451, 0.1698, 0.6573], ["O", 0.8663, 0.1089, 0.5398], ["Sc", 0.4009, 0.9076, 0.6923], ["O", 0.1154, 0.1384, 0.9975], ["O", 0.5573, 0.5599, 0.4936], ["Sc", 0.9389, 0.3862, 0.6206], ["Si", 0.6665, 0.2665, 0.7731], ["O", 0.8074, 0.8999, 0.7188], ["O", 0.4181, 0.8761, 0.9786], ["Sc", 0.4122, 0.7877, 0.5362], ["Sc", 0.5717, 0.5075, 0.8307], ["O", 0.1204, 0.5917, 0.7731], ["Si", 0.3479, 0.917, 0.9353], ["O", 0.009, 0.2175, 0.8301]]}, "definitions": "The barrier for holes is the channel's valence edge less the insulator's, and that for electrons is the insulator's conduction edge less the channel's. By our own rule, the glass's valence edge passes over one filled level for every 20 anions, which in oxides usually puts it 0.2 to 0.7 eV under the highest, and with nitrogen can put it further. Its conduction edge passes over up to as many empty levels that are spread over fewer than ten atoms.", "run_times": ["r²SCAN and HSE06 on the channel's crystal in our DFT code (8 atoms): 44 s on 16 vCPUs (Intel Xeon).", "melt, quench and vibrations of the glass with PET-MAD, 6 runs (104 atoms): 2,207 to 3,698 s each on 4 vCPUs (AMD EPYC).", "r²SCAN relaxation of the glass in our DFT code, 6 runs (104 atoms): 106 to 353 s each on 16 vCPUs (AMD EPYC, Intel Xeon).", "levels of the glass in our DFT code, once with HSE06 and twice with dielectric-dependent PBE0, 6 runs (104 atoms): 241 to 476 s each on 16 vCPUs (AMD EPYC, Intel Xeon).", "melt and quench of the insulator on the channel with PET-MAD, 10 runs (234 atoms): 721 to 1,499 s each on 16 vCPUs (AMD EPYC, Intel Xeon).", "r²SCAN relaxation of the stack in our DFT code, 10 runs (234 atoms): 256 to 533 s each on 16 vCPUs (AMD EPYC, Intel Xeon)."]}